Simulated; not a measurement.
{"step": "SiBr2CH3* → SiBrCH3* + Br*", "face": "tetragonal MoSi₂(112)", "about": "Part of a network of reactions for the thermal atomic layer deposition of MoSi2 on itself. The slab was cut from the crystal at rev-vdW-DF2's lattice (a = 3.215, c = 7.867 Å), and is 8.3 Å thick, with its lowest 57% of atoms held and Si outermost. In rev-vdW-DF2 it had the lowest surface energy of 19 endings of 9 low-index faces that aren't polar, each in its smallest cell, at chemical potentials midway between those of the film's equilibria with its two neighbouring solids. In rev-vdW-DF2's tests of this slab with Cl, CO and an adatom, a finer k-mesh than the energies' moved an energy of adsorption by up to 0.02 eV (1.8%), a wider cell (where the site was the same) by 0.03 eV (2.3%), and more held layers by 0.09 eV (7.4%), where the percentages are of those energies' mean size. Its outer atoms shift off their symmetric places, in patterns that lie within 0.02 eV a cell of one another. The film is taken to be this form of the crystal, though it may grow in another, or be amorphous.", "method": "Plane-wave PAW DFT in our DFT code. rev-vdW-DF2 made the structures and vibrations, from starts that learned potentials proposed, and r²SCAN+rVV10, optB88-vdW and RPBE are single points on those structures. optB88-vdW is close kin to rev-vdW-DF2, so their agreement shows little, and RPBE has no dispersion, so it binds large fragments too weakly. A star marks what is adsorbed. Each fragment is alone in its cell on a clean face, where a film that grows is crowded and rough. Energies are electronic, with no zero-point energy unless they say so. The slab is Mo24Si60, with its lowest 48 atoms held, in a cell of 1.24 nm² by 25 Å, with a dipole correction. Its k-mesh is 2×2 shifted for structures and 3×3 for energies, which are extrapolated from a Gaussian smearing of 0.2 eV. Each energy had a search for lower electronic states. rev-vdW-DF2's also tested for a magnet, and the other methods have spin only where it found one. Wavenumbers are with the slab held still, so by the reduced mass the stretch of a bond to one of its atoms is too low, by up to about half where that atom is much the lighter. Reactants and products are each at their lowest found, and apart, from runs that aren't among those timed here. Atoms count as bonded within 1.22 times the sum of their covalent radii plus 0.1 Å, and hollows of different stacking aren't told apart.", "search": "The learned potential PET-MAD began 18 scans and 40 guesses with the bonds half made, and refined the lowest, which it also tried at 24 other places. Another learned potential climbed from 32 copies of the lowest tops. DFT tried 3 of the lowest paths, and a lower one may exist. Moves between sites and conformers are taken to be faster than the step. One calculator jumped between all these structures, which is the likely cause of any warning on its trajectory's energy.", "known_errors": ["Against 15 barriers of small molecules on Ru, Rh, Ir and NiAl, derived from measurements (three are those of functionals that match molecular beams, one of them RPBE), the mean absolute error was 0.41 eV (46% of the mean size) in rev-vdW-DF2, 0.50 (55%) in r²SCAN+rVV10, 0.35 (39%) in optB88-vdW and 0.16 (18%) in RPBE. On average rev-vdW-DF2 put the 7 from the gas 0.56 eV (77%) too low, the 5 splittings on the surface 0.29 eV (31%) too low and the 3 recombinations 0.28 eV (22%) too high. In rev-vdW-DF2, 29 differences between them of over 0.2 eV (0.87 on average) were 58% off, and 86% had the right sign. So rev-vdW-DF2 missed our pass mark (0.2 eV and 25%, with differences under 50% off and 85% right in sign). RPBE met it. Trends between faces are barely tested. No measured case had a halogen, a precursor or a large ligand, or was on Mo or a silicide.", "A random 162 steps were searched again on PET-MAD alone, about three times as hard and from another seed. In rev-vdW-DF2 its top was over 0.1 eV lower (about 14% of a typical barrier) in 24, and that much higher in 11. Only 10 of the lower ones were converged saddles that lead to the products, and those were at most 0.5 eV lower.", "As a test of the program alone, VASP made r²SCAN+rVV10 single points on the same structures for 1099 steps of smaller fragments without spin. Its barriers differed from our DFT code's by a mean 0.004 eV (0.6% of their mean size), and by at most 0.03."], "outcome": "The top is a saddle that was converged on DFT's forces, with a negative curvature along its mode. DFT relaxations from its two sides gave the structures before and after it. Those could stop at 0.05 eV/Å, so either may be a shelf and no true minimum.", "top_above_the_reactants_eV": {"r²SCAN+rVV10": 0.58, "optB88-vdW": 0.53, "RPBE": 0.54}, "reaction_energy_eV": {"rev-vdW-DF2": -0.36, "r²SCAN+rVV10": -0.4, "optB88-vdW": -0.29, "RPBE": -0.2, "range": "0.20 eV, 64% of their mean size (0.11 eV without RPBE)", "signs": "agree"}, "rates": {"about": "By transition-state theory, at kT/h over the highest in free energy of the top and the two sides, with no tunnelling, diffusion or count of equivalent paths. Where two fragments meet, a constant is per site, and is to be multiplied by both coverages. The adsorbate's atoms vibrate harmonically on a rigid slab, with imaginary modes and those under 50 cm⁻¹ raised to that, which understates the entropy of what is loosely bound.", "°C": [200, 300, 400], "forward": {"rev-vdW-DF2_zero_point_change_to_the_top_eV": -0.02, "rev-vdW-DF2_prefactor_over_the_top_at_300_°C_per_s": "2.3e+12", "log10_rate_constant_per_s": {"rev-vdW-DF2": [7.4, 8.3, 8.9], "r²SCAN+rVV10": [6.4, 7.5, 8.2], "optB88-vdW": [6.9, 7.9, 8.5], "RPBE": [6.8, 7.8, 8.5], "range": [1.0, 0.8, 0.7], "range_without_RPBE": [1.0, 0.8, 0.7]}}, "backward": {"rev-vdW-DF2_zero_point_change_to_the_top_eV": -0.01, "rev-vdW-DF2_prefactor_over_the_top_at_300_°C_per_s": "2.3e+12", "log10_rate_constant_per_s": {"rev-vdW-DF2": [3.4, 5.0, 6.1], "r²SCAN+rVV10": [2.1, 3.9, 5.2], "optB88-vdW": [3.7, 5.3, 6.3], "RPBE": [4.6, 5.9, 6.9], "range": [2.5, 2.0, 1.7], "range_without_RPBE": [1.6, 1.4, 1.1]}}}, "in_rev-vdW-DF2": {"apart": {"SiBr2CH3*": "Si to 1 Si", "Br*": "Br to 1 Si", "SiBrCH3*": "Si to 1 Mo and 1 Si"}, "along_the_path": {"before": {"eV_against_the_top_on_the_structures_mesh": -0.52, "parting_Si5–Br7_Å": 2.26, "bonded": "Si to 1 Si"}, "top": {"eV_against_the_top_on_the_structures_mesh": 0.0, "parting_Si5–Br7_Å": 2.63, "bonded": "Si to 1 Si; Br to 1 Si"}, "after": {"eV_against_the_top_on_the_structures_mesh": -0.67, "parting_Si5–Br7_Å": 3.89, "bonded": "Si to 2 Si; Br to 1 Si"}}, "at_the_top": {"bonds_to_the_slab_Å": {"Si5–Si(s)": [2.34], "Br7–Si(s)": [2.5]}, "own_bonds_Å": {"C1–H2": 1.1, "C1–H3": 1.1, "C1–H4": 1.1, "C1–Si5": 1.88, "Si5–Br6": 2.26, "Si5–Br7": 2.63}, "bader_charge_e": -0.35, "bader_charges_e": {"C1": -0.72, "H2": 0.04, "H3": 0.03, "H4": 0.04, "Si5": 1.44, "Br6": -0.65, "Br7": -0.53}, "work_function_eV": {"clean": 4.58, "with_it": 4.57}, "largest_move_of_a_slab_atom_Å": 0.46, "wavenumbers_cm-1": "27i 16 40 65 88 112 129 151 160 182 256 378 679 751 768 1220 1384 1387 2939 3020 3039", "structure_Å": "C1 0.00 0.00 3.10; H2 0.61 -0.90 3.27; H3 -0.89 -0.29 2.52; H4 -0.31 0.43 4.06; Si5 1.03 1.23 2.13; Br6 2.54 2.19 3.51; Br7 -0.69 3.20 2.43; Si(s) 2.07 0.52 0.15; Si(s) -1.15 3.69 0.03"}}, "run_times": ["a search for a fragment's poses with the learned potential PET-MAD (91 atoms): 588 s on 16 vCPUs (AMD EPYC).", "a search for a step's saddles with the learned potential PET-MAD (91 atoms): 858 s on 16 vCPUs (AMD EPYC).", "rev-vdW-DF2 search for a saddle and its ends in our DFT code, with the learned potential PET-MAD choosing the steps, 2 runs (91 atoms): 504 to 1,024 s each on 16 vCPUs (AMD EPYC).", "rev-vdW-DF2 relaxation of a slab in our DFT code (84 atoms): 23 s on 16 vCPUs (AMD EPYC).", "rev-vdW-DF2 single point on a slab in our DFT code, with a search for lower electronic states, 3 runs (84 to 91 atoms): 16 to 325 s each on 16 vCPUs (AMD EPYC).", "r²SCAN+rVV10 single point on a slab in our DFT code, with a search for lower electronic states, 2 runs (84 to 91 atoms): 92 to 118 s each on 16 vCPUs (AMD EPYC).", "optB88-vdW single point on a slab in our DFT code, with a search for lower electronic states, 2 runs (84 to 91 atoms): 29 to 66 s each on 16 vCPUs (AMD EPYC).", "RPBE single point on a slab in our DFT code, with a search for lower electronic states, 2 runs (84 to 91 atoms): 41 to 43 s each on 16 vCPUs (AMD EPYC).", "searches for saddles and their ends with a learned potential, and not DFT (91 atoms): 20 s on one shared H100.", "rev-vdW-DF2 force constants of an adsorbate by finite differences in our DFT code, 2 runs (91 atoms): 267 to 453 s each on 16 vCPUs (AMD EPYC)."]}